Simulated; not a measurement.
{"formula": "GeNbTe4", "space_group": "Cmc2_1", "property": "Bader charges", "method": {"name": "r²SCAN+rVV10, with Bader's analysis of the density", "program": "our DFT code", "known_error": "In our tests on over 100 crystals, our DFT code's and VASP's mean charges of an element differed by 0.01 e in the median, and by about 0.3 e at most, in perchlorates, where our DFT code's match a calculation with all the electrons."}, "notes": ["Sites are numbered by element in the order of the structure's list, and are given only where an element's atoms differ by 0.05 e or more.", "A Bader charge is not an oxidation state: in a salt it's usually smaller, and in an alloy it also counts how the atoms share the space.", "Our own script averages the atoms' charges, and gives any maximum of the density on a bond between two like atoms of a non-metal or metalloid to those atoms.", "Electrons between the atoms, as in an electride, count as an atom's unless the density has a maximum there.", "The values leave out spin–orbit coupling."], "caution": "The crystal's structure or ground state is in some doubt; see the notes after the results.", "structure": {"cell": {"a": 3.833, "b": 16.19, "c": 10.888}, "sites": [["Ge", "4a", 0, 0.2322, 0], ["Nb", "4a", 0, 0.3504, 0.1838], ["Te", "4a", 0, 0.0238, 0.7353], ["Te", "4a", 0, 0.1121, 0.4961], ["Te", "4a", 0, 0.2745, 0.7614], ["Te", "4a", 0, 0.3802, 0.4574]], "relaxed_in": "r²SCAN+rVV10", "starting_structure": "a calculated one from the Alexandria database"}, "values": {"mean_charges_e": {"Ge": 0.23, "Nb": 1.28, "Te": -0.38}, "charges_of_unlike_sites_e": {"Te1": -0.35, "Te2": -0.37, "Te3": -0.5, "Te4": -0.3}, "mean_basin_volumes_Å3": {"Ge": 18.3, "Nb": 15.1, "Te": 33.9}}, "ground_state": {"method": "r²SCAN+rVV10", "program": "our DFT code", "energy_above_hull_meV_per_atom": 57, "magnetic_order": "none"}, "notes_on_the_results": {"notes": ["The remaining notes are on the crystal's structure and ground state.", "Started from a learned potential's guess instead, DFT relaxes the crystal into another form, with space group Cmc2_1 and 28.74 Å³ per atom, which is 5 meV per atom lower."]}, "run_times": {"this_property": ["Our DFT code, r²SCAN+rVV10 single point with Bader charges (12 atoms, 270 k-points): 43 s on 16 vCPUs (Intel Xeon)."]}}